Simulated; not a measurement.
{"formula": "Al2O3", "space_group": "R-3c", "property": "the elastic constants, and the bulk, shear and Young's moduli", "method": {"name": "small strains, starting from the crystal as relaxed in RPBE", "program": "our DFT code", "run_in": "RPBE", "as_run": ["Our DFT code strained the relaxed crystal, in RPBE."], "in_general": "The cell is strained slightly along each independent direction, its atoms are relaxed, and the elastic constants are read from the stresses, in the ground state's own method and magnetic order. The moduli are Hill's means for a dense polycrystal at 0 K. They say how a perfect crystal gives at first, and nothing of when it yields or breaks. Our DFT code, VASP or ABINIT gives the forces and stresses, and our own scripts fit the constants to them. Outside our DFT code they also relax the atoms, and they correct VASP's stress for its cutoff."}, "notes": ["Our DFT code strained the relaxed crystal, in RPBE."], "structure": {"cell": {"a": 4.843, "c": 13.226}, "sites": [["Al", "12c", 0, 0, 0.1479], ["O", "18e", 0.3063, 0, 0.25]], "relaxed_in": "RPBE", "starting_structure": "a measured one from the Crystallography Open Database"}, "values": {"bulk_modulus_in_GPa": 219, "shear_modulus_in_GPa": 139, "Young's_modulus_in_GPa": 343}, "notes_on_the_results": {"notes": ["Elastic constants in GPa (atoms relaxed under strains of about 1%, x along a and y in the plane of a and b): C₁₁ = 429, C₁₂ = 142, C₁₃ = 97.7, C₃₃ = 436, C₄₄ = 122, C₁₄ = 20.2.", "A polycrystal, by Hill's mean: bulk modulus 219 GPa, shear modulus 139 GPa, Young's modulus 343 GPa, Poisson's ratio 0.24."]}, "run_times": {"this_calculation": ["Our DFT code, RPBE relaxation in a fixed cell for the elastic constants, 4 runs (10 atoms, 6×6×6 k-mesh, 5 steps): 15 to 35 s each on 4 vCPUs (Intel Xeon), summing to 2.0 min."]}}